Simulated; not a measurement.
{"formula": "Ba5Gd8Co4O21", "space_group": "I4/m", "property": "relaxed structure and formation energy", "method": {"name": "r²SCAN+U (U = 2.3 eV on Co)", "program": "dft", "known_error": "On oxides and halides with a U in our tests, it missed measured formation enthalpies by 0.03 eV per atom and volumes by 1% on average. Its competing phases and elements may have used any of our builds. Put on one zero, their energies agreed within 0.13 meV per atom in nine of ten, but about one magnetic run in fifty ended in another state."}, "notes": ["A learned potential took the relaxation's first steps, and DFT finished it. No distortion of lower symmetry was looked for, except any that an order of spins or orbitals brings, so the crystal may be unstable against one.", "The hull is built from a list of measured and predicted phases of these elements, in the same method. Most of those were relaxed by a learned potential and then loosely by DFT, which in a few left the potential's cell as it was.", "The energies of the metals with a U, and of O₂, F₂ and Cl₂, each have a shift that is fitted to measured formation enthalpies.", "A label such as Ba1 counts that element's sites, in the structure's order.", "The formation energy is relative to bcc Ba, ferromagnetic hcp Gd, Co's fitted energy and O₂'s fitted energy.", "Our list of phases has no other structure of this formula, so none was compared.", "Its gap is called direct or indirect in the zone of the magnetic cell, which is twice as large as the crystal's primitive cell and folds its bands.", "In our tests on oxides, the gap in r²SCAN with a U missed measured ones by 0.5 eV on average, and was about as often too wide as too narrow.", "r²SCAN+U can choose the wrong magnetic order, or give one to a crystal that really has none."], "caution": "Some of these results are doubtful; see the notes after them.", "values": {"formation_energy_eV_per_atom": -3.068, "energy_above_hull_meV_per_atom": 0, "band_gap_eV": 2.71, "gap_is_direct": true, "least_direct_gap_eV": 2.71, "density_g_per_cm3": 7.51, "volume_Å3_per_atom": 14.65, "magnetic_order": "antiferromagnetic", "kind_of_order_is_decided_in_this_method": true, "net_moment_μB_per_formula_unit": 0.0, "dimensions_of_bonding": 3, "is_polar": false, "nearest_neighbours_Å": {"Co–O": 2.01, "Gd–O": 2.32, "Ba–O": 2.67}, "neighbours": {"Ba1": "10 O (2 at 2.89 and 8 at 2.94 Å)", "Ba2": "10 O at 2.67 to 3.25 Å", "Gd1": "7 O at 2.32 to 2.49 Å and 1 Co at 2.88 Å", "Gd2": "7 O (2 at 2.33, 3 at 2.34 and 2 at 2.43 Å)", "Co": "5 O (1 at 2.01, 2 at 2.03 and 2 at 2.12 Å) and 1 Gd at 2.88 Å [CoO₅ square pyramid]", "O1": "4 Gd at 2.34 Å and 2 Ba at 2.89 Å", "O2": "1 Co at 2.01 Å, 1 Gd at 2.49 Å and 4 Ba (1 at 2.67, 1 at 2.74 and 2 at 2.89 Å)", "O3 and O4": "1 Co at 2.03 to 2.12 Å, 3 Gd at 2.32 to 2.43 Å and 2 Ba at 2.93 to 3.25 Å"}, "shortest_distances_of_other_pairs_Å": {"Ba–Co": 3.27, "Gd–Gd": 3.32, "Ba–Gd": 3.49, "Ba–Ba": 3.96}, "lowest_mixture_of_other_formulas": [{"formula": "BaGd2CoO5", "space_group": "Immm", "share_of_atoms": 0.829, "formation_energy_eV_per_atom": -3.069, "structure_is_from": "the Materials Project"}, {"formula": "BaGd2O4", "space_group": "Pnma", "share_of_atoms": 0.092, "formation_energy_eV_per_atom": -3.564, "structure_is_from": "the Materials Project"}, {"formula": "Ba2CoO3", "space_group": "C2/c", "share_of_atoms": 0.079, "formation_energy_eV_per_atom": -2.372, "structure_is_by_analogy": true}], "energy_above_that_mixture_meV_per_atom": -9}, "measured": ["Measured at 298 K: a = 13.898 Å and c = 5.765 Å (Urushihara et al., Journal of the Ceramic Society of Japan, 2024; COD 1572507). The relaxed volume is the same. In the measured cell, the relaxed fractional coordinates put every atom within 0.02 Å of its measured place.", "Measured: volume 14.65 Å³/atom (298 K, diffraction)."], "structure": {"cell": {"a": 13.887, "c": 5.772}, "sites": [["Ba", "2a", 0, 0, 0], ["Ba", "8h", 0.138, 0.4647, 0], ["Gd", "8h", 0.1663, 0.7515, 0], ["Gd", "8h", 0.3565, 0.589, 0], ["Co", "8h", 0.0412, 0.25, 0], ["O", "2b", 0, 0, 0.5], ["O", "8h", 0.036, 0.6278, 0], ["O", "16i", 0.0467, 0.8207, 0.2478], ["O", "16i", 0.1464, 0.2597, 0.2436]], "relaxed_in": "r²SCAN+U (U = 2.3 eV on Co)", "before_relaxation": {"source": "a measured one from the Crystallography Open Database", "space_group": "I4/m", "cell": {"a": 13.898, "c": 5.765}, "sites": [["Ba", "2a", 0, 0, 0], ["Ba", "8h", 0.1378, 0.4653, 0], ["Gd", "8h", 0.1656, 0.7508, 0], ["Gd", "8h", 0.3562, 0.5885, 0], ["Co", "8h", 0.0417, 0.2497, 0], ["O", "2b", 0, 0, 0.5], ["O", "8h", 0.0355, 0.6272, 0], ["O", "16i", 0.047, 0.8207, 0.2478], ["O", "16i", 0.1459, 0.2598, 0.2443]]}}, "notes_on_the_results": {"notes": ["Through its 10 O, Ba1 shares faces with 8 Gd, edges with 4 Gd and 4 Co, and corners with 10 Ba. Through its 10 O, Ba2 shares faces with 4 Ba, 4 Gd and 3 Co, edges with 1 Ba and 2 Gd, and corners with 4 Ba, 5 Gd and 1 Co. Through its 7 O, Gd1 shares faces with 3 Ba and 1 Co, edges with 2 Ba, 5 Gd and 1 Co, and corners with 3 Ba, 2 Gd and 2 Co. Through its 7 O, Gd2 shares faces with 3 Ba and 2 Gd, edges with 1 Ba, 3 Gd and 2 Co, and corners with 2 Ba, 3 Gd and 2 Co. Through its 5 O, Co shares faces with 3 Ba and 1 Gd, edges with 1 Ba and 3 Gd, and corners with 1 Ba and 4 Gd.", "The relaxed crystal is itself among the listed phases, and the Materials Project or the COD lists a sample in its space group.", "Occupations of the d shells' natural orbitals, out of 1 for each spin, with U = 2.3 eV on Co: Co, majority 1.00 × 2, 0.99 × 2, 0.98 and minority 0.98 × 2, 0.16, 0.12, 0.07.", "The electrons with a U may settle in several states, and this is the lowest that a search found in this cell."]}, "run_times": {"relaxation_and_ground_state": ["The learned potential PET-OMat, first guess at the structure, which DFT may not use (38 atoms): 8 s on 4 vCPUs (Intel Xeon).", "r²SCAN+U single point, 7 runs (spin-polarised): from 40 s (38 atoms, 24 k-points, light settings) to 2.2 min (76 atoms, 12 k-points, light settings) on 4 vCPUs, summing to 7.4 min.", "r²SCAN+U single point, 4 runs (spin-polarised): from 36 s (38 atoms, 81 k-points) to 73 s (76 atoms, 40 k-points) on 16 vCPUs (AMD EPYC), summing to 3.5 min.", "r²SCAN+U search for the lowest filling of the orbitals (38 atoms, 3×3×3 k-mesh, spin-polarised, light settings): 58 s on one H100 GPU.", "r²SCAN+U search for the lowest filling of the orbitals (76 atoms, 4 k-points, spin-polarised, light settings): 6.7 min on 4 vCPUs (Intel Xeon Platinum 8488C).", "r²SCAN+U relaxation (38 atoms, 24 k-points, spin-polarised, 5 steps): 6 s on one H100 GPU.", "r²SCAN+U single point, 59 runs (spin-polarised): from 15 s (38 atoms, 24 k-points, light settings) to 2.5 min (38 atoms, 80 k-points) on 16 vCPUs (AMD EPYC), summing to 28 min.", "r²SCAN+U single point with band energies, 2 runs (76 atoms, 40 k-points, spin-polarised): 1.9 min (bands at 5 k-points) and 5.7 min (bands at 50 k-points) on 16 vCPUs (AMD EPYC).", "Together these used 11 vCPU-hours and 64 s of an H100."]}}